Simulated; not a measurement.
{"formula": "C18H20CdN6O8", "space_group": "P-1", "property": "orbital make-up of the electronic states", "method": {"name": "r²SCAN+rVV10, with Löwdin's projections of the states", "program": "our DFT code", "known_error": "In our tests on 61 crystals, our DFT code and VASP agreed within 0.05 eV on a centre and 1 point on a share nine times in ten, but another choice of orbitals often changes a share by 10 to 60% of itself, and typically moves a centre by 0.1 eV, or by 0.3 for an early metal's d and 0.7 for a metal's p."}, "notes": ["Our DFT code projects the states on free atoms' orbitals, made orthogonal by Löwdin's method, and our own script averages over energy, so counts and shares are approximate.", "A shell's centre is the mean energy of the middle 80% of its filled states, over all its element's atoms, and its marks are the means around their 10% and 90% points. Its count includes its share of the bonds, so a formally empty shell has one too.", "In our tests against measurement (in arXiv:1505.05245 and arXiv:2007.11150), r²SCAN put the d states of Zn and Cd 1.6 to 3.2 eV too high.", "Energies are from the valence-band top, and states are counted down to −12 eV, or −17 for Cd 4d. A shell may have gaps between its marks, so its centre is a mean and needn't be a level. Weight in a distant band can pull a mark far out, and the centre too.", "The shares of the highest filled and the lowest empty state are means over any states that are degenerate with them. Those within 0.3 eV can differ, since a flatter band nearby can outweigh that state.", "The rest of the states lies in shells that aren't named, such as most elements' outer s, or in no orbital, as between the atoms. Most metals' empty p shells aren't projected on, so their neighbours' counts and shares take in part of that weight.", "The remaining notes are on the crystal's structure and ground state.", "In a crystal of molecules, the gap in r²SCAN+rVV10 was typically 35 to 45% narrower than by G₀W₀ in our tests."], "caution": "Some of these results are doubtful; see the notes after them.", "structure": {"cell": {"a": 5.802, "b": 6.837, "c": 12.226, "alpha": 82.02, "beta": 88.47, "gamma": 77.01}, "sites": [["Cd", "1a", 0, 0, 0], ["C", "2i", 0.0063, 0.2233, 0.5306], ["C", "2i", 0.0338, 0.8525, 0.266], ["C", "2i", 0.0802, 0.3114, 0.3377], ["C", "2i", 0.1646, 0.2302, 0.4435], ["C", "2i", 0.162, 0.6149, 0.6813], ["C", "2i", 0.236, 0.7124, 0.4877], ["C", "2i", 0.2682, 0.5271, 0.793], ["C", "2i", 0.3164, 0.6303, 0.593], ["C", "2i", 0.3295, 0.0262, 0.7698], ["O", "2i", 0.1387, 0.5392, 0.8778], ["O", "2i", 0.2311, 0.1846, 0.0745], ["O", "2i", 0.3386, 0.7313, 0.0143], ["O", "2i", 0.4869, 0.4477, 0.7959], ["N", "2i", 0.0903, 0.1495, 0.6394], ["N", "2i", 0.1128, 0.0694, 0.8179], ["N", "2i", 0.3241, 0.073, 0.6618], ["H", "2i", 0.1138, 0.3035, 0.0947], ["H", "2i", 0.2045, 0.3199, 0.2703], ["H", "2i", 0.2219, 0.7924, 0.2602], ["H", "2i", 0.3562, 0.2342, 0.0319], ["H", "2i", 0.2861, 0.6342, 0.9734], ["H", "2i", 0.3513, 0.1696, 0.4586], ["H", "2i", 0.3613, 0.7296, 0.4218], ["H", "2i", 0.4007, 0.6558, 0.0885], ["H", "2i", 0.4916, 0.9596, 0.8155], ["H", "2i", 0.5034, 0.5788, 0.6094]], "relaxed_in": "r²SCAN+rVV10", "starting_structure": "a measured one from the Crystallography Open Database"}, "values": {"filled_shells": {"Cd 4d": {"electrons_per_atom": 10.0, "centre_eV": -6.32, "lower_mark_eV": -7.0, "upper_mark_eV": -4.4}, "C 2p": {"electrons_per_atom": 2.7, "centre_eV": -4.88, "lower_mark_eV": -9.7, "upper_mark_eV": -0.8}, "O 2p": {"electrons_per_atom": 4.9, "centre_eV": -3.38, "lower_mark_eV": -7.6, "upper_mark_eV": -0.6}, "N 2p": {"electrons_per_atom": 3.4, "centre_eV": -4.91, "lower_mark_eV": -10.7, "upper_mark_eV": -1.4}, "H 1s": {"electrons_per_atom": 0.6, "centre_eV": -6.39, "lower_mark_eV": -9.7, "upper_mark_eV": -3.2}}, "shares_within_0.3_eV_of_the_valence_band_top_percent": {"C 2p": 74, "O 2p": 13, "N 2p": 12, "the rest": 1}, "shares_within_0.3_eV_of_the_conduction_band_bottom_percent": {"C 2p": 73, "N 2p": 13, "O 2p": 9, "H 1s": 1, "the rest": 4}, "shares_of_the_highest_filled_state_percent": {"C 2p": 76, "N 2p": 13, "O 2p": 11, "the rest": 1}, "shares_of_the_lowest_empty_state_percent": {"C 2p": 74, "N 2p": 12, "O 2p": 9, "H 1s": 1, "the rest": 4}}, "ground_state": {"method": "r²SCAN+rVV10", "program": "our DFT code", "energy_above_hull_meV_per_atom": 181, "magnetic_order": "none"}, "notes_on_the_results": {"notes": ["What a shell has below the lowest energy that is counted, as in the 2s bands of N, O and F, is left out, so its count can be short. That limit may run through a band here, so the marks and centres of N 2p may depend on it.", "The remaining notes are on the crystal's structure and ground state.", "Its volume ends 8% smaller than in the measured structure from which it began. The calculation leaves out thermal and zero-point expansion."]}, "run_times": {"this_property": ["Our DFT code, r²SCAN+rVV10 single point with density of states (53 atoms, 60 k-points, 450-point k-mesh for the density of states): 2.6 min on 16 vCPUs (Intel Xeon)."]}}